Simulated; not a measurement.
{"material": "amorphous Al₀.₉Tm₀.₁O₁.₅ on GaN", "family": "amorphous insulators on GaN and silicon carbide", "design": {"channel": "GaN", "host": "Al", "guest": "Tm", "share": 0.1, "nitrogen": 0}, "what": "one periodic stack of amorphous Al₀.₉Tm₀.₁O₁.₅ and GaN(0001), with two interfaces", "formula": "Al45Ga120Tm5H18N120O84", "method": "Quenched from the melt with the learned potential PET-MAD, and partly relaxed in r²SCAN (our DFT code) with the channel's inner planes held. The barriers use this stack's line-up, HSE06 edges for the channel, and dielectric-dependent PBE0 edges for the vibrating glass. The channel is two mirrored halves, whose backs are capped with hydrogen and face each other across a gap.", "check_against_measurements": {"summary": "Barriers for holes were compared with 18 photoemission values from three groups, mostly of simple oxides on GaN. A change of insulator within one group's values was 0.63 eV off, against 1.03 eV for predicting no change, but among the metal oxides alone it was hardly better than predicting no change. Barriers for electrons failed the same check (1.6 eV off, no better than no change), and oxynitrides, the interface's own dipole and the other properties are unchecked.", "properties": {"barrier for holes": {"bar": "missed, with an error in a change of 0.63 eV, where 0.5 was allowed and predicting no change gives 1.03", "least_change_taken_as_resolved": "0.65 eV"}}, "failed": {"barrier for electrons": "an error in a change of 1.63 eV, against a bar of 0.50 and 1.60 for predicting no change"}}, "known_limit": "Against 12 measured cases on GaN and SiC, ten of this method's conduction edges were within about 0.8 eV, as often high as low. MgO's was about 3 eV too low, and that of an oxide of Al and Ti 1.5 eV too high. So a change in the barrier for electrons between insulators was no better than predicting none. Where our DFT code holds a lanthanide's 4f shell in the core, it uses pslibrary's PAW files with an added f projector. That projector was set by agreement with VASP, so a repeat in VASP isn't wholly independent.", "caveats": ["The learned potential treated Tm as Lu. DFT has Tm with its 4f shell in the core, so the edges leave out any 4f levels.", "By our own rule, a cell is partly crystallised if its cations' strongest Bragg peak is over half a perfect crystal's. Glassy ones have 0.15 to 0.4 of it, and some lie between.", "The hybrid's gaps of these glasses can miss those of real films by about 2 eV either way. Silica's is 9.9 eV against a measured 8.9 (Afanas'ev and Stesmans, 2000), and MgO's barriers on GaN are 2.3 eV for holes and 0.1 for electrons, against a measured 1.2 and 2.8 (Supardan and colleagues, 2019)."], "against_photoemission": "This very pair wasn't compared. In the check's Al₂O₃ on GaN, the insulator's conduction edge over the channel's valence edge is 0.13 eV above the median of 3 series of measurements (whose values span 0.8 eV), and the barrier for holes is within 0.1 eV of the median of 2 series of measurements (whose values span 0.8 eV). This design may miss by another amount.", "quench_ps": 13.8, "partly_crystallised": false, "strongest_bragg_peak_of_the_cations": 0.27, "barriers_ev": {"electrons": 2.378, "holes": 1.442}, "r2scan_gap_at_one_k_point_ev": 1.971, "largest_force_left_ev_angstrom": 0.076, "structure_from_learned_potential": {"lattice_angstrom": [[9.567, 5.524, 0.0], [-9.567, 5.524, 0.0], [0.0, 0.0, 45.856]], "sites_fractional": [["Ga", 0.9983, 0.4986, 0.6107], ["Ga", 0.1675, 0.8281, 0.6096], ["Ga", 0.0035, 0.9985, 0.6126], ["Ga", 0.1653, 0.3325, 0.6134], ["Ga", 0.3408, 0.6613, 0.6123], ["Ga", 0.33, 0.1604, 0.6137], ["Ga", 0.5003, 0.4977, 0.6136], ["Ga", 0.6718, 0.8292, 0.6132], ["Ga", 0.4994, 0.9967, 0.611], ["Ga", 0.6594, 0.33, 0.6139], ["Ga", 0.8326, 0.6636, 0.6114], ["Ga", 0.8324, 0.1653, 0.6074], ["N", 0.1713, 0.6619, 0.5981], ["N", 0.3331, 0.9972, 0.5973], ["N", 0.1673, 0.1655, 0.5991], ["N", 0.3347, 0.4946, 0.5982], ["N", 0.506, 0.8328, 0.5984], ["N", 0.4941, 0.329, 0.5989], ["N", 0.6665, 0.663, 0.5979], ["N", 0.8356, 0.9958, 0.598], ["N", 0.6625, 0.1668, 0.5976], ["N", 0.8277, 0.4948, 0.5984], ["N", 0.9995, 0.8291, 0.5976], ["N", 0.0007, 0.3341, 0.5964], ["Ga", 0.1678, 0.6657, 0.5552], ["Ga", 0.3336, 0.0005, 0.555], ["Ga", 0.1671, 0.1669, 0.556], ["Ga", 0.3336, 0.4989, 0.5557], ["Ga", 0.5011, 0.8333, 0.5556], ["Ga", 0.4989, 0.3329, 0.556], ["Ga", 0.6662, 0.666, 0.5555], ["Ga", 0.8336, 0.9982, 0.5552], ["Ga", 0.6654, 0.1674, 0.555], ["Ga", 0.8319, 0.4988, 0.5555], ["Ga", 0.9995, 0.8328, 0.5551], ["Ga", 0.0013, 0.3342, 0.5546], ["N", 0.0, 0.5, 0.5413], ["N", 0.1667, 0.8333, 0.5413], ["N", 0.0, 0.0, 0.5413], ["N", 0.1667, 0.3333, 0.5413], ["N", 0.3333, 0.6667, 0.5413], ["N", 0.3333, 0.1667, 0.5413], ["N", 0.5, 0.5, 0.5413], ["N", 0.6667, 0.8333, 0.5413], ["N", 0.5, 0.0, 0.5413], ["N", 0.6667, 0.3333, 0.5413], ["N", 0.8333, 0.6667, 0.5413], ["N", 0.8333, 0.1667, 0.5413], ["Ga", 0.0, 0.5, 0.4986], ["Ga", 0.1667, 0.8333, 0.4986], ["Ga", 0.0, 0.0, 0.4986], ["Ga", 0.1667, 0.3333, 0.4986], ["Ga", 0.3333, 0.6667, 0.4986], ["Ga", 0.3333, 0.1667, 0.4986], ["Ga", 0.5, 0.5, 0.4986], ["Ga", 0.6667, 0.8333, 0.4986], ["Ga", 0.5, 0.0, 0.4986], ["Ga", 0.6667, 0.3333, 0.4986], ["Ga", 0.8333, 0.6667, 0.4986], ["Ga", 0.8333, 0.1667, 0.4986], ["N", 0.1667, 0.6667, 0.4846], ["N", 0.3333, 1.0, 0.4846], ["N", 0.1667, 0.1667, 0.4846], ["N", 0.3333, 0.5, 0.4846], ["N", 0.5, 0.8333, 0.4846], ["N", 0.5, 0.3333, 0.4846], ["N", 0.6667, 0.6667, 0.4846], ["N", 0.8333, 1.0, 0.4846], ["N", 0.6667, 0.1667, 0.4846], ["N", 0.8333, 0.5, 0.4846], ["N", 0.0, 0.8333, 0.4846], ["N", 1.0, 0.3333, 0.4846], ["Ga", 0.1667, 0.6667, 0.442], ["Ga", 0.3333, 1.0, 0.442], ["Ga", 0.1667, 0.1667, 0.442], ["Ga", 0.3333, 0.5, 0.442], ["Ga", 0.5, 0.8333, 0.442], ["Ga", 0.5, 0.3333, 0.442], ["Ga", 0.6667, 0.6667, 0.442], ["Ga", 0.8333, 1.0, 0.442], ["Ga", 0.6667, 0.1667, 0.442], ["Ga", 0.8333, 0.5, 0.442], ["Ga", 0.0, 0.8333, 0.442], ["Ga", 1.0, 0.3333, 0.442], ["N", 0.0, 0.5, 0.428], ["N", 0.1667, 0.8333, 0.428], ["N", 0.0, 0.0, 0.428], ["N", 0.1667, 0.3333, 0.428], ["N", 0.3333, 0.6667, 0.428], ["N", 0.3333, 0.1667, 0.428], ["N", 0.5, 0.5, 0.428], ["N", 0.6667, 0.8333, 0.428], ["N", 0.5, 0.0, 0.428], ["N", 0.6667, 0.3333, 0.428], ["N", 0.8333, 0.6667, 0.428], ["N", 0.8333, 0.1667, 0.428], ["Ga", 0.0, 0.5, 0.3853], ["Ga", 0.1667, 0.8333, 0.3853], ["Ga", 0.0, 0.0, 0.3853], ["Ga", 0.1667, 0.3333, 0.3853], ["Ga", 0.3333, 0.6667, 0.3853], ["Ga", 0.3333, 0.1667, 0.3853], ["Ga", 0.5, 0.5, 0.3853], ["Ga", 0.6667, 0.8333, 0.3853], ["Ga", 0.5, 0.0, 0.3853], ["Ga", 0.6667, 0.3333, 0.3853], ["Ga", 0.8333, 0.6667, 0.3853], ["Ga", 0.8333, 0.1667, 0.3853], ["N", 0.1667, 0.6667, 0.3714], ["N", 0.3333, 1.0, 0.3714], ["N", 0.1667, 0.1667, 0.3714], ["N", 0.3333, 0.5, 0.3714], ["N", 0.5, 0.8333, 0.3714], ["N", 0.5, 0.3333, 0.3714], ["N", 0.6667, 0.6667, 0.3714], ["N", 0.8333, 1.0, 0.3714], ["N", 0.6667, 0.1667, 0.3714], ["N", 0.8333, 0.5, 0.3714], ["N", 0.0, 0.8333, 0.3714], ["N", 1.0, 0.3333, 0.3714], ["H", 0.3333, 1.0, 0.3491], ["H", 0.1667, 0.1667, 0.3491], ["H", 0.3333, 0.5, 0.3491], ["H", 0.5, 0.8333, 0.3491], ["H", 0.6667, 0.6667, 0.3491], ["H", 0.6667, 0.1667, 0.3491], ["H", 0.8333, 0.5, 0.3491], ["H", 0.0, 0.8333, 0.3491], ["H", 1.0, 0.3333, 0.3491], ["Ga", 0.9992, 0.4994, 0.9996], ["Ga", 0.1672, 0.8374, 0.0015], ["Ga", 0.9981, 0.0015, 0.0003], ["Ga", 0.1694, 0.3381, 0.0012], ["Ga", 0.3381, 0.6679, 0.0005], ["Ga", 0.3332, 0.1644, 0.0015], ["Ga", 0.5018, 0.4999, 0.003], ["Ga", 0.6723, 0.8417, 0.9995], ["Ga", 0.4944, 0.9996, 0.9988], ["Ga", 0.6697, 0.3361, 0.0034], ["Ga", 0.8412, 0.671, 0.9987], ["Ga", 0.8381, 0.1658, 0.999], ["N", 0.1688, 0.6674, 0.0122], ["N", 0.335, 0.0014, 0.0155], ["N", 0.1673, 0.1689, 0.0129], ["N", 0.3356, 0.5025, 0.0152], ["N", 0.5019, 0.8365, 0.0135], ["N", 0.4986, 0.3319, 0.0159], ["N", 0.6712, 0.6709, 0.012], ["N", 0.835, 0.0023, 0.0151], ["N", 0.6675, 0.164, 0.0122], ["N", 0.8377, 0.5047, 0.0147], ["N", 0.0003, 0.8366, 0.0151], ["N", 0.0012, 0.3349, 0.0144], ["Ga", 0.1668, 0.6665, 0.0561], ["Ga", 0.3341, 0.0002, 0.0573], ["Ga", 0.1664, 0.1666, 0.0565], ["Ga", 0.3333, 0.5004, 0.0574], ["Ga", 0.5006, 0.8341, 0.0563], ["Ga", 0.4994, 0.3327, 0.0577], ["Ga", 0.6686, 0.6683, 0.056], ["Ga", 0.8337, 0.0005, 0.057], ["Ga", 0.6669, 0.1652, 0.056], ["Ga", 0.8348, 0.5017, 0.057], ["Ga", 0.9996, 0.8336, 0.0569], ["Ga", 0.9996, 0.3334, 0.0566], ["N", 0.0, 0.5, 0.0706], ["N", 0.1667, 0.8333, 0.0706], ["N", 0.0, 0.0, 0.0706], ["N", 0.1667, 0.3333, 0.0706], ["N", 0.3333, 0.6667, 0.0706], ["N", 0.3333, 0.1667, 0.0706], ["N", 0.5, 0.5, 0.0706], ["N", 0.6667, 0.8333, 0.0706], ["N", 0.5, 0.0, 0.0706], ["N", 0.6667, 0.3333, 0.0706], ["N", 0.8333, 0.6667, 0.0706], ["N", 0.8333, 0.1667, 0.0706], ["Ga", 0.0, 0.5, 0.1133], ["Ga", 0.1667, 0.8333, 0.1133], ["Ga", 0.0, 0.0, 0.1133], ["Ga", 0.1667, 0.3333, 0.1133], ["Ga", 0.3333, 0.6667, 0.1133], ["Ga", 0.3333, 0.1667, 0.1133], ["Ga", 0.5, 0.5, 0.1133], ["Ga", 0.6667, 0.8333, 0.1133], ["Ga", 0.5, 0.0, 0.1133], ["Ga", 0.6667, 0.3333, 0.1133], ["Ga", 0.8333, 0.6667, 0.1133], ["Ga", 0.8333, 0.1667, 0.1133], ["N", 0.1667, 0.6667, 0.1272], ["N", 0.3333, 1.0, 0.1272], ["N", 0.1667, 0.1667, 0.1272], ["N", 0.3333, 0.5, 0.1272], ["N", 0.5, 0.8333, 0.1272], ["N", 0.5, 0.3333, 0.1272], ["N", 0.6667, 0.6667, 0.1272], ["N", 0.8333, 1.0, 0.1272], ["N", 0.6667, 0.1667, 0.1272], ["N", 0.8333, 0.5, 0.1272], ["N", 0.0, 0.8333, 0.1272], ["N", 1.0, 0.3333, 0.1272], ["Ga", 0.1667, 0.6667, 0.1699], ["Ga", 0.3333, 1.0, 0.1699], ["Ga", 0.1667, 0.1667, 0.1699], ["Ga", 0.3333, 0.5, 0.1699], ["Ga", 0.5, 0.8333, 0.1699], ["Ga", 0.5, 0.3333, 0.1699], ["Ga", 0.6667, 0.6667, 0.1699], ["Ga", 0.8333, 1.0, 0.1699], ["Ga", 0.6667, 0.1667, 0.1699], ["Ga", 0.8333, 0.5, 0.1699], ["Ga", 0.0, 0.8333, 0.1699], ["Ga", 1.0, 0.3333, 0.1699], ["N", 0.0, 0.5, 0.1839], ["N", 0.1667, 0.8333, 0.1839], ["N", 0.0, 0.0, 0.1839], ["N", 0.1667, 0.3333, 0.1839], ["N", 0.3333, 0.6667, 0.1839], ["N", 0.3333, 0.1667, 0.1839], ["N", 0.5, 0.5, 0.1839], ["N", 0.6667, 0.8333, 0.1839], ["N", 0.5, 0.0, 0.1839], ["N", 0.6667, 0.3333, 0.1839], ["N", 0.8333, 0.6667, 0.1839], ["N", 0.8333, 0.1667, 0.1839], ["Ga", 0.0, 0.5, 0.2266], ["Ga", 0.1667, 0.8333, 0.2266], ["Ga", 0.0, 0.0, 0.2266], ["Ga", 0.1667, 0.3333, 0.2266], ["Ga", 0.3333, 0.6667, 0.2266], ["Ga", 0.3333, 0.1667, 0.2266], ["Ga", 0.5, 0.5, 0.2266], ["Ga", 0.6667, 0.8333, 0.2266], ["Ga", 0.5, 0.0, 0.2266], ["Ga", 0.6667, 0.3333, 0.2266], ["Ga", 0.8333, 0.6667, 0.2266], ["Ga", 0.8333, 0.1667, 0.2266], ["N", 0.1667, 0.6667, 0.2405], ["N", 0.3333, 1.0, 0.2405], ["N", 0.1667, 0.1667, 0.2405], ["N", 0.3333, 0.5, 0.2405], ["N", 0.5, 0.8333, 0.2405], ["N", 0.5, 0.3333, 0.2405], ["N", 0.6667, 0.6667, 0.2405], ["N", 0.8333, 1.0, 0.2405], ["N", 0.6667, 0.1667, 0.2405], ["N", 0.8333, 0.5, 0.2405], ["N", 0.0, 0.8333, 0.2405], ["N", 1.0, 0.3333, 0.2405], ["H", 0.3333, 1.0, 0.2628], ["H", 0.1667, 0.1667, 0.2628], ["H", 0.3333, 0.5, 0.2628], ["H", 0.5, 0.8333, 0.2628], ["H", 0.6667, 0.6667, 0.2628], ["H", 0.6667, 0.1667, 0.2628], ["H", 0.8333, 0.5, 0.2628], ["H", 0.0, 0.8333, 0.2628], ["H", 1.0, 0.3333, 0.2628], ["Tm", 0.3221, 0.7937, 0.6763], ["O", 0.1558, 0.1847, 0.8939], ["Al", 0.2604, 0.1138, 0.8845], ["O", 0.775, 0.906, 0.8079], ["Al", 0.732, 0.7925, 0.8805], ["Al", 0.8677, 0.8432, 0.6742], ["O", 0.6486, 0.6155, 0.7015], ["O", 0.8365, 0.1774, 0.6468], ["O", 0.5216, 0.8336, 0.9102], ["O", 0.0148, 0.6354, 0.7524], ["O", 0.1617, 0.932, 0.7546], ["O", 0.0354, 0.3503, 0.908], ["O", 0.0192, 0.2789, 0.7893], ["Al", 0.1607, 0.9527, 0.6705], ["O", 0.8075, 0.4865, 0.6942], ["O", 0.2049, 0.2807, 0.7482], ["Al", 0.0053, 0.8578, 0.944], ["O", 0.8346, 0.4235, 0.7978], ["O", 0.8073, 0.1665, 0.8174], ["Al", 0.4363, 0.0064, 0.7949], ["O", 0.6366, 0.3535, 0.8637], ["Al", 0.1827, 0.3513, 0.8906], ["O", 0.7256, 0.5174, 0.7609], ["Al", 0.747, 0.5324, 0.8656], ["O", 0.451, 0.0438, 0.7588], ["Al", 0.8334, 0.7792, 0.817], ["O", 0.8354, 0.951, 0.7003], ["O", 0.9783, 0.4882, 0.6512], ["Tm", 0.8209, 0.4875, 0.9338], ["O", 0.4066, 0.1046, 0.9056], ["O", 0.8892, 0.1698, 0.9602], ["O", 0.1653, 0.8811, 0.9634], ["Tm", 0.0124, 0.8109, 0.8797], ["O", 0.8428, 0.8454, 0.9135], ["O", 0.0479, 0.0721, 0.7958], ["O", 0.2169, 0.4808, 0.8625], ["O", 0.1135, 0.7002, 0.8608], ["O", 0.3543, 0.4542, 0.9087], ["O", 0.4649, 0.4603, 0.963], ["O", 0.3228, 0.7843, 0.734], ["O", 0.8543, 0.0624, 0.756], ["O", 0.4746, 0.5183, 0.7575], ["O", 0.3795, 0.2792, 0.8631], ["Al", 0.4883, 0.5296, 0.7965], ["Al", 0.5058, 0.8428, 0.9461], ["O", 0.1806, 0.3827, 0.9606], ["O", 0.6237, 0.1688, 0.6963], ["Al", 0.1863, 0.2447, 0.7873], ["O", 0.9257, 0.3601, 0.8573], ["O", 0.6986, 0.8221, 0.6543], ["Al", 0.3098, 0.003, 0.9393], ["O", 0.3604, 0.1645, 0.9607], ["Al", 0.642, 0.1108, 0.8316], ["Al", 0.499, 0.3289, 0.9498], ["Al", 0.9845, 0.3318, 0.6613], ["O", 0.142, 0.9382, 0.9156], ["Al", 0.7962, 0.9078, 0.7371], ["Al", 0.2508, 0.8595, 0.8451], ["O", 0.8851, 0.6852, 0.959], ["Al", 0.4878, 0.1428, 0.67], ["O", 0.5402, 0.4101, 0.811], ["Al", 0.5437, 0.9166, 0.878], ["O", 0.6424, 0.1088, 0.8709], ["O", 0.5152, 0.1516, 0.8203], ["O", 0.8248, 0.0767, 0.9043], ["O", 0.6316, 0.8447, 0.8586], ["Al", 0.6599, 0.6272, 0.7426], ["Al", 0.7814, 0.3208, 0.7053], ["Al", 0.431, 0.2499, 0.8267], ["Al", 0.9923, 0.7841, 0.758], ["O", 0.1391, 0.3418, 0.652], ["O", 0.2618, 0.9045, 0.8077], ["Al", 0.2698, 0.5237, 0.8246], ["O", 0.5299, 0.8371, 0.694], ["O", 0.1672, 0.8148, 0.65], ["Al", 0.5203, 0.6607, 0.6751], ["Al", 0.314, 0.954, 0.7358], ["O", 0.387, 0.6737, 0.6515], ["Al", 0.8509, 0.2348, 0.8896], ["O", 0.4457, 0.6555, 0.8152], ["O", 0.9141, 0.2753, 0.6965], ["O", 0.9856, 0.815, 0.7963], ["O", 0.1989, 0.9783, 0.8584], ["O", 0.8181, 0.6052, 0.8322], ["Tm", 0.7076, 0.0293, 0.6785], ["Al", 0.3152, 0.4581, 0.7377], ["Al", 0.6731, 0.5083, 0.6726], ["O", 0.0024, 0.8099, 0.691], ["Al", 0.5977, 0.8259, 0.8197], ["O", 0.1733, 0.4933, 0.7438], ["O", 0.0175, 0.9735, 0.6526], ["Al", 0.3483, 0.5017, 0.9453], ["O", 0.5319, 0.525, 0.6539], ["O", 0.3204, 0.1172, 0.6541], ["O", 0.9748, 0.4635, 0.9595], ["O", 0.4421, 0.9563, 0.9583], ["O", 0.6575, 0.3646, 0.9649], ["O", 0.5583, 0.3723, 0.9144], ["Al", 0.7188, 0.5055, 0.8017], ["Al", 0.9366, 0.3514, 0.8138], ["Al", 0.5916, 0.2326, 0.8927], ["O", 0.3097, 0.9829, 0.6977], ["O", 0.619, 0.7838, 0.7455], ["O", 0.8726, 0.5979, 0.8939], ["O", 0.8396, 0.3374, 0.7416], ["O", 0.109, 0.5185, 0.8183], ["O", 0.3927, 0.5863, 0.7091], ["Al", 0.0108, 0.3339, 0.9458], ["O", 0.8298, 0.6529, 0.6531], ["Al", 0.8879, 0.081, 0.795], ["O", 0.3963, 0.8713, 0.8589], ["Al", 0.8581, 0.4758, 0.7609], ["Tm", 0.9975, 0.2716, 0.7408], ["Al", 0.1535, 0.9831, 0.7946], ["Al", 0.0794, 0.5285, 0.8566], ["Al", 0.1509, 0.6295, 0.7323], ["O", 0.2988, 0.4059, 0.8052], ["O", 0.6275, 0.5963, 0.8774], ["O", 0.5001, 0.0019, 0.652], ["O", 0.609, 0.3255, 0.6545], ["Al", 0.4696, 0.7547, 0.7273], ["O", 0.8436, 0.7807, 0.7446], ["O", 0.6751, 0.6544, 0.7978], ["Al", 0.9716, 0.6316, 0.6762], ["O", 0.9669, 0.9791, 0.9604], ["O", 0.2924, 0.1636, 0.801], ["O", 0.7549, 0.2917, 0.9115], ["Al", 0.4839, 0.43, 0.887], ["O", 0.8668, 0.8327, 0.8549], ["O", 0.6759, 0.8933, 0.9603], ["O", 0.3863, 0.6677, 0.96], ["O", 0.5516, 0.9516, 0.8098], ["Al", 0.8381, 0.9936, 0.9357], ["O", 0.1183, 0.642, 0.696]]}, "structure_after_r2scan": {"lattice_angstrom": [[9.567, 5.524, 0.0], [-9.567, 5.524, 0.0], [0.0, 0.0, 45.856]], "sites_fractional": [["Ga", 0.9977, 0.4993, 0.6107], ["Ga", 0.1673, 0.829, 0.6097], ["Ga", 0.0028, 0.9988, 0.6126], ["Ga", 0.1646, 0.3333, 0.6132], ["Ga", 0.3406, 0.6621, 0.6123], ["Ga", 0.3298, 0.1612, 0.6135], ["Ga", 0.4997, 0.498, 0.6135], ["Ga", 0.6711, 0.8295, 0.6132], ["Ga", 0.499, 0.9973, 0.611], ["Ga", 0.6592, 0.3304, 0.6138], ["Ga", 0.8319, 0.6638, 0.6114], ["Ga", 0.832, 0.1657, 0.6073], ["N", 0.171, 0.6626, 0.5981], ["N", 0.3329, 0.9978, 0.5972], ["N", 0.1667, 0.1661, 0.599], ["N", 0.3344, 0.4953, 0.5982], ["N", 0.5058, 0.8335, 0.5983], ["N", 0.4942, 0.3297, 0.5987], ["N", 0.6661, 0.6635, 0.5979], ["N", 0.8351, 0.9962, 0.5979], ["N", 0.6622, 0.1674, 0.5975], ["N", 0.8274, 0.4953, 0.5982], ["N", 0.999, 0.8294, 0.5976], ["N", 0.0002, 0.3348, 0.5963], ["Ga", 0.1678, 0.6659, 0.5554], ["Ga", 0.3336, 0.0005, 0.5551], ["Ga", 0.1671, 0.167, 0.5561], ["Ga", 0.3336, 0.499, 0.5558], ["Ga", 0.5012, 0.8335, 0.5557], ["Ga", 0.4989, 0.333, 0.5561], ["Ga", 0.6662, 0.6661, 0.5556], ["Ga", 0.8335, 0.9982, 0.5553], ["Ga", 0.6653, 0.1675, 0.5551], ["Ga", 0.8318, 0.4989, 0.5555], ["Ga", 0.9994, 0.8328, 0.5552], ["Ga", 0.0013, 0.3344, 0.5546], ["N", 0.0, 0.5, 0.5413], ["N", 0.1667, 0.8333, 0.5413], ["N", 0.0, 0.0, 0.5413], ["N", 0.1667, 0.3333, 0.5413], ["N", 0.3333, 0.6667, 0.5413], ["N", 0.3333, 0.1667, 0.5413], ["N", 0.5, 0.5, 0.5413], ["N", 0.6667, 0.8333, 0.5413], ["N", 0.5, 0.0, 0.5413], ["N", 0.6667, 0.3333, 0.5413], ["N", 0.8333, 0.6667, 0.5413], ["N", 0.8333, 0.1667, 0.5413], ["Ga", 0.0, 0.5, 0.4986], ["Ga", 0.1667, 0.8333, 0.4986], ["Ga", 0.0, 0.0, 0.4986], ["Ga", 0.1667, 0.3333, 0.4986], ["Ga", 0.3333, 0.6667, 0.4986], ["Ga", 0.3333, 0.1667, 0.4986], ["Ga", 0.5, 0.5, 0.4986], ["Ga", 0.6667, 0.8333, 0.4986], ["Ga", 0.5, 0.0, 0.4986], ["Ga", 0.6667, 0.3333, 0.4986], ["Ga", 0.8333, 0.6667, 0.4986], ["Ga", 0.8333, 0.1667, 0.4986], ["N", 0.1667, 0.6667, 0.4846], ["N", 0.3333, 1.0, 0.4846], ["N", 0.1667, 0.1667, 0.4846], ["N", 0.3333, 0.5, 0.4846], ["N", 0.5, 0.8333, 0.4846], ["N", 0.5, 0.3333, 0.4846], ["N", 0.6667, 0.6667, 0.4846], ["N", 0.8333, 1.0, 0.4846], ["N", 0.6667, 0.1667, 0.4846], ["N", 0.8333, 0.5, 0.4846], ["N", 0.0, 0.8333, 0.4846], ["N", 1.0, 0.3333, 0.4846], ["Ga", 0.1667, 0.6667, 0.442], ["Ga", 0.3333, 1.0, 0.442], ["Ga", 0.1667, 0.1667, 0.442], ["Ga", 0.3333, 0.5, 0.442], ["Ga", 0.5, 0.8333, 0.442], ["Ga", 0.5, 0.3333, 0.442], ["Ga", 0.6667, 0.6667, 0.442], ["Ga", 0.8333, 1.0, 0.442], ["Ga", 0.6667, 0.1667, 0.442], ["Ga", 0.8333, 0.5, 0.442], ["Ga", 0.0, 0.8333, 0.442], ["Ga", 1.0, 0.3333, 0.442], ["N", 0.0, 0.5, 0.428], ["N", 0.1667, 0.8333, 0.428], ["N", 0.0, 0.0, 0.428], ["N", 0.1667, 0.3333, 0.428], ["N", 0.3333, 0.6667, 0.428], ["N", 0.3333, 0.1667, 0.428], ["N", 0.5, 0.5, 0.428], ["N", 0.6667, 0.8333, 0.428], ["N", 0.5, 0.0, 0.428], ["N", 0.6667, 0.3333, 0.428], ["N", 0.8333, 0.6667, 0.428], ["N", 0.8333, 0.1667, 0.428], ["Ga", 0.0, 0.5, 0.3853], ["Ga", 0.1667, 0.8333, 0.3853], ["Ga", 0.0, 0.0, 0.3853], ["Ga", 0.1667, 0.3333, 0.3853], ["Ga", 0.3333, 0.6667, 0.3853], ["Ga", 0.3333, 0.1667, 0.3853], ["Ga", 0.5, 0.5, 0.3853], ["Ga", 0.6667, 0.8333, 0.3853], ["Ga", 0.5, 0.0, 0.3853], ["Ga", 0.6667, 0.3333, 0.3853], ["Ga", 0.8333, 0.6667, 0.3853], ["Ga", 0.8333, 0.1667, 0.3853], ["N", 0.1667, 0.6667, 0.3714], ["N", 0.3333, 1.0, 0.3714], ["N", 0.1667, 0.1667, 0.3714], ["N", 0.3333, 0.5, 0.3714], ["N", 0.5, 0.8333, 0.3714], ["N", 0.5, 0.3333, 0.3714], ["N", 0.6667, 0.6667, 0.3714], ["N", 0.8333, 1.0, 0.3714], ["N", 0.6667, 0.1667, 0.3714], ["N", 0.8333, 0.5, 0.3714], ["N", 0.0, 0.8333, 0.3714], ["N", 1.0, 0.3333, 0.3714], ["H", 0.3333, 1.0, 0.3491], ["H", 0.1667, 0.1667, 0.3491], ["H", 0.3333, 0.5, 0.3491], ["H", 0.5, 0.8333, 0.3491], ["H", 0.6667, 0.6667, 0.3491], ["H", 0.6667, 0.1667, 0.3491], ["H", 0.8333, 0.5, 0.3491], ["H", 0.0, 0.8333, 0.3491], ["H", 1.0, 0.3333, 0.3491], ["Ga", 0.9977, 0.4996, 0.9992], ["Ga", 0.1659, 0.8383, 0.0009], ["Ga", 0.9967, 0.0019, 0.0], ["Ga", 0.1683, 0.3388, 0.0008], ["Ga", 0.3366, 0.6685, 0.0002], ["Ga", 0.3319, 0.165, 0.0011], ["Ga", 0.5005, 0.5006, 0.0025], ["Ga", 0.671, 0.8425, 0.9992], ["Ga", 0.493, 0.0002, 0.9985], ["Ga", 0.668, 0.3369, 0.0028], ["Ga", 0.8403, 0.6718, 0.9983], ["Ga", 0.8369, 0.1663, 0.9987], ["N", 0.1675, 0.6681, 0.0121], ["N", 0.3338, 0.0021, 0.0153], ["N", 0.1662, 0.1696, 0.0128], ["N", 0.3345, 0.5033, 0.0151], ["N", 0.5006, 0.8371, 0.0134], ["N", 0.4973, 0.3327, 0.0157], ["N", 0.67, 0.6716, 0.0119], ["N", 0.8339, 0.0029, 0.0151], ["N", 0.6664, 0.165, 0.012], ["N", 0.8365, 0.5052, 0.0145], ["N", 0.9993, 0.8373, 0.0149], ["N", 0.0004, 0.3354, 0.0143], ["Ga", 0.1666, 0.6666, 0.0559], ["Ga", 0.3339, 0.0002, 0.0571], ["Ga", 0.1663, 0.1667, 0.0563], ["Ga", 0.3331, 0.5004, 0.0572], ["Ga", 0.5004, 0.8343, 0.0562], ["Ga", 0.4992, 0.3328, 0.0575], ["Ga", 0.6684, 0.6683, 0.0558], ["Ga", 0.8335, 0.0005, 0.0568], ["Ga", 0.6667, 0.1653, 0.0558], ["Ga", 0.8347, 0.5017, 0.0567], ["Ga", 0.9995, 0.8338, 0.0567], ["Ga", 0.9996, 0.3334, 0.0565], ["N", 0.0, 0.5, 0.0706], ["N", 0.1667, 0.8333, 0.0706], ["N", 0.0, 0.0, 0.0706], ["N", 0.1667, 0.3333, 0.0706], ["N", 0.3333, 0.6667, 0.0706], ["N", 0.3333, 0.1667, 0.0706], ["N", 0.5, 0.5, 0.0706], ["N", 0.6667, 0.8333, 0.0706], ["N", 0.5, 0.0, 0.0706], ["N", 0.6667, 0.3333, 0.0706], ["N", 0.8333, 0.6667, 0.0706], ["N", 0.8333, 0.1667, 0.0706], ["Ga", 0.0, 0.5, 0.1133], ["Ga", 0.1667, 0.8333, 0.1133], ["Ga", 0.0, 0.0, 0.1133], ["Ga", 0.1667, 0.3333, 0.1133], ["Ga", 0.3333, 0.6667, 0.1133], ["Ga", 0.3333, 0.1667, 0.1133], ["Ga", 0.5, 0.5, 0.1133], ["Ga", 0.6667, 0.8333, 0.1133], ["Ga", 0.5, 0.0, 0.1133], ["Ga", 0.6667, 0.3333, 0.1133], ["Ga", 0.8333, 0.6667, 0.1133], ["Ga", 0.8333, 0.1667, 0.1133], ["N", 0.1667, 0.6667, 0.1272], ["N", 0.3333, 1.0, 0.1272], ["N", 0.1667, 0.1667, 0.1272], ["N", 0.3333, 0.5, 0.1272], ["N", 0.5, 0.8333, 0.1272], ["N", 0.5, 0.3333, 0.1272], ["N", 0.6667, 0.6667, 0.1272], ["N", 0.8333, 1.0, 0.1272], ["N", 0.6667, 0.1667, 0.1272], ["N", 0.8333, 0.5, 0.1272], ["N", 0.0, 0.8333, 0.1272], ["N", 1.0, 0.3333, 0.1272], ["Ga", 0.1667, 0.6667, 0.1699], ["Ga", 0.3333, 1.0, 0.1699], ["Ga", 0.1667, 0.1667, 0.1699], ["Ga", 0.3333, 0.5, 0.1699], ["Ga", 0.5, 0.8333, 0.1699], ["Ga", 0.5, 0.3333, 0.1699], ["Ga", 0.6667, 0.6667, 0.1699], ["Ga", 0.8333, 1.0, 0.1699], ["Ga", 0.6667, 0.1667, 0.1699], ["Ga", 0.8333, 0.5, 0.1699], ["Ga", 0.0, 0.8333, 0.1699], ["Ga", 1.0, 0.3333, 0.1699], ["N", 0.0, 0.5, 0.1839], ["N", 0.1667, 0.8333, 0.1839], ["N", 0.0, 0.0, 0.1839], ["N", 0.1667, 0.3333, 0.1839], ["N", 0.3333, 0.6667, 0.1839], ["N", 0.3333, 0.1667, 0.1839], ["N", 0.5, 0.5, 0.1839], ["N", 0.6667, 0.8333, 0.1839], ["N", 0.5, 0.0, 0.1839], ["N", 0.6667, 0.3333, 0.1839], ["N", 0.8333, 0.6667, 0.1839], ["N", 0.8333, 0.1667, 0.1839], ["Ga", 0.0, 0.5, 0.2266], ["Ga", 0.1667, 0.8333, 0.2266], ["Ga", 0.0, 0.0, 0.2266], ["Ga", 0.1667, 0.3333, 0.2266], ["Ga", 0.3333, 0.6667, 0.2266], ["Ga", 0.3333, 0.1667, 0.2266], ["Ga", 0.5, 0.5, 0.2266], ["Ga", 0.6667, 0.8333, 0.2266], ["Ga", 0.5, 0.0, 0.2266], ["Ga", 0.6667, 0.3333, 0.2266], ["Ga", 0.8333, 0.6667, 0.2266], ["Ga", 0.8333, 0.1667, 0.2266], ["N", 0.1667, 0.6667, 0.2405], ["N", 0.3333, 1.0, 0.2405], ["N", 0.1667, 0.1667, 0.2405], ["N", 0.3333, 0.5, 0.2405], ["N", 0.5, 0.8333, 0.2405], ["N", 0.5, 0.3333, 0.2405], ["N", 0.6667, 0.6667, 0.2405], ["N", 0.8333, 1.0, 0.2405], ["N", 0.6667, 0.1667, 0.2405], ["N", 0.8333, 0.5, 0.2405], ["N", 0.0, 0.8333, 0.2405], ["N", 1.0, 0.3333, 0.2405], ["H", 0.3333, 1.0, 0.2628], ["H", 0.1667, 0.1667, 0.2628], ["H", 0.3333, 0.5, 0.2628], ["H", 0.5, 0.8333, 0.2628], ["H", 0.6667, 0.6667, 0.2628], ["H", 0.6667, 0.1667, 0.2628], ["H", 0.8333, 0.5, 0.2628], ["H", 0.0, 0.8333, 0.2628], ["H", 1.0, 0.3333, 0.2628], ["Tm", 0.3197, 0.7932, 0.6769], ["O", 0.155, 0.1887, 0.8934], ["Al", 0.2591, 0.1177, 0.8839], ["O", 0.7721, 0.9079, 0.8077], ["Al", 0.7292, 0.7951, 0.8805], ["Al", 0.8666, 0.8459, 0.6744], ["O", 0.6451, 0.6163, 0.7014], ["O", 0.8352, 0.1783, 0.6465], ["O", 0.5185, 0.8356, 0.9101], ["O", 0.0113, 0.6376, 0.7523], ["O", 0.1593, 0.9346, 0.7544], ["O", 0.0329, 0.3528, 0.9079], ["O", 0.016, 0.2812, 0.7889], ["Al", 0.1591, 0.9538, 0.6706], ["O", 0.8041, 0.4871, 0.6942], ["O", 0.2036, 0.2836, 0.748], ["Al", 0.0011, 0.8604, 0.9434], ["O", 0.8307, 0.4244, 0.7977], ["O", 0.8054, 0.1684, 0.8175], ["Al", 0.4356, 0.0099, 0.7944], ["O", 0.6352, 0.3568, 0.8636], ["Al", 0.18, 0.3545, 0.8904], ["O", 0.7225, 0.5184, 0.7606], ["Al", 0.745, 0.535, 0.8652], ["O", 0.4503, 0.0474, 0.7584], ["Al", 0.8301, 0.7814, 0.8167], ["O", 0.8341, 0.9531, 0.7005], ["O", 0.9757, 0.489, 0.6511], ["Tm", 0.8179, 0.4893, 0.9332], ["O", 0.4034, 0.1069, 0.9052], ["O", 0.8849, 0.1706, 0.9599], ["O", 0.1623, 0.8829, 0.963], ["Tm", 0.0105, 0.814, 0.879], ["O", 0.8402, 0.8481, 0.9135], ["O", 0.0456, 0.0749, 0.7958], ["O", 0.2136, 0.4826, 0.8623], ["O", 0.1124, 0.7033, 0.8602], ["O", 0.3518, 0.4578, 0.9083], ["O", 0.4618, 0.4624, 0.9627], ["O", 0.3204, 0.7868, 0.7333], ["O", 0.8506, 0.0643, 0.7561], ["O", 0.4724, 0.5217, 0.7574], ["O", 0.3782, 0.282, 0.8625], ["Al", 0.4857, 0.5328, 0.7965], ["Al", 0.5025, 0.8443, 0.9459], ["O", 0.1779, 0.3832, 0.9604], ["O", 0.6209, 0.171, 0.6964], ["Al", 0.184, 0.2471, 0.7872], ["O", 0.9225, 0.3618, 0.8573], ["O", 0.6987, 0.8246, 0.6542], ["Al", 0.3056, 0.0054, 0.9388], ["O", 0.3575, 0.1666, 0.9603], ["Al", 0.6402, 0.114, 0.8314], ["Al", 0.4954, 0.3309, 0.9493], ["Al", 0.9819, 0.3328, 0.6614], ["O", 0.1388, 0.9407, 0.9154], ["Al", 0.7944, 0.9097, 0.7374], ["Al", 0.2498, 0.8623, 0.8446], ["O", 0.8824, 0.6878, 0.9587], ["Al", 0.4859, 0.1439, 0.67], ["O", 0.5367, 0.4125, 0.8107], ["Al", 0.5411, 0.9194, 0.878], ["O", 0.6395, 0.1115, 0.8707], ["O", 0.5138, 0.155, 0.8198], ["O", 0.8228, 0.079, 0.9041], ["O", 0.6295, 0.8483, 0.8586], ["Al", 0.658, 0.6295, 0.7429], ["Al", 0.7783, 0.3225, 0.7056], ["Al", 0.4282, 0.252, 0.8261], ["Al", 0.9903, 0.7867, 0.7581], ["O", 0.1364, 0.343, 0.6517], ["O", 0.2609, 0.9074, 0.8072], ["Al", 0.2674, 0.5266, 0.8244], ["O", 0.5282, 0.8385, 0.694], ["O", 0.1675, 0.8173, 0.6499], ["Al", 0.5189, 0.661, 0.6754], ["Al", 0.3123, 0.9574, 0.7358], ["O", 0.3868, 0.6754, 0.6514], ["Al", 0.8471, 0.2364, 0.8893], ["O", 0.4436, 0.6585, 0.815], ["O", 0.9089, 0.2748, 0.6963], ["O", 0.9835, 0.8183, 0.7962], ["O", 0.1976, 0.9816, 0.8577], ["O", 0.8149, 0.6076, 0.8318], ["Tm", 0.7059, 0.0319, 0.679], ["Al", 0.3127, 0.4614, 0.7381], ["Al", 0.6708, 0.5096, 0.6727], ["O", 0.0002, 0.8104, 0.6907], ["Al", 0.5955, 0.8294, 0.8198], ["O", 0.1708, 0.4961, 0.7437], ["O", 0.0159, 0.9737, 0.6524], ["Al", 0.3452, 0.5034, 0.9449], ["O", 0.5306, 0.5261, 0.6536], ["O", 0.3194, 0.1175, 0.6536], ["O", 0.9719, 0.4639, 0.9593], ["O", 0.4401, 0.9585, 0.9581], ["O", 0.6537, 0.3667, 0.9645], ["O", 0.5546, 0.3748, 0.914], ["Al", 0.7154, 0.5073, 0.8015], ["Al", 0.9338, 0.353, 0.8136], ["Al", 0.5888, 0.2351, 0.8923], ["O", 0.3077, 0.9852, 0.6976], ["O", 0.6171, 0.7858, 0.7454], ["O", 0.8705, 0.6, 0.8933], ["O", 0.8393, 0.3409, 0.7416], ["O", 0.1058, 0.52, 0.8181], ["O", 0.3895, 0.588, 0.709], ["Al", 0.0078, 0.3345, 0.9456], ["O", 0.8278, 0.6526, 0.6529], ["Al", 0.8851, 0.0831, 0.7951], ["O", 0.3954, 0.8755, 0.8586], ["Al", 0.8551, 0.4776, 0.761], ["Tm", 0.9955, 0.2721, 0.7406], ["Al", 0.1514, 0.986, 0.7946], ["Al", 0.0755, 0.5304, 0.8563], ["Al", 0.1475, 0.632, 0.7325], ["O", 0.2958, 0.4089, 0.8049], ["O", 0.6252, 0.599, 0.877], ["O", 0.5005, 0.0042, 0.6519], ["O", 0.6071, 0.3262, 0.6541], ["Al", 0.4676, 0.7563, 0.7273], ["O", 0.842, 0.7826, 0.7444], ["O", 0.673, 0.6567, 0.797], ["Al", 0.9677, 0.6317, 0.6765], ["O", 0.9645, 0.982, 0.9602], ["O", 0.2909, 0.1665, 0.8003], ["O", 0.7509, 0.2926, 0.9115], ["Al", 0.4814, 0.4327, 0.8864], ["O", 0.8623, 0.8344, 0.8546], ["O", 0.6723, 0.8932, 0.9601], ["O", 0.3817, 0.6689, 0.9596], ["O", 0.5502, 0.955, 0.8093], ["Al", 0.8345, 0.9956, 0.9356], ["O", 0.1143, 0.6415, 0.6961]]}, "definitions": "The barrier for holes is the channel's valence edge less the insulator's, and that for electrons is the insulator's conduction edge less the channel's. By our own rule, the glass's valence edge passes over one filled level for every 20 anions, which in oxides usually puts it 0.2 to 0.7 eV under the highest, and with nitrogen can put it further. Its conduction edge passes over up to as many empty levels that are spread over fewer than ten atoms.", "run_times": ["r²SCAN and HSE06 on the channel's crystal in our DFT code (4 atoms): 11 s on 16 vCPUs (Intel Xeon).", "melt, quench and vibrations of the glass with PET-MAD, 6 runs (120 atoms): 2,430 to 3,063 s each on 4 vCPUs (AMD EPYC).", "r²SCAN relaxation of the glass in our DFT code, 6 runs (120 atoms): 122 to 1,299 s each on 16 vCPUs (AMD EPYC, Intel Xeon).", "levels of the glass in our DFT code, once with HSE06 and twice with dielectric-dependent PBE0, 6 runs (120 atoms): 154 to 300 s each on 16 vCPUs (AMD EPYC, Intel Xeon).", "melt and quench of the insulator on the channel with PET-MAD, 10 runs (302 atoms): 809 to 3,175 s each on 16 vCPUs (AMD EPYC, Intel Xeon).", "r²SCAN relaxation of the stack in our DFT code, 10 runs (392 atoms): 352 to 1,225 s each on 16 vCPUs (AMD EPYC, Intel Xeon)."]}